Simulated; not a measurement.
{"formula": "Sr4Ag3In", "space_group": "Pmm2", "property": "Bader charges", "method": {"name": "r²SCAN, with Bader's analysis of the density", "program": "our DFT code", "known_error": "In our tests on over 100 crystals, our DFT code's and VASP's mean charges of an element differed by 0.01 e in the median, and by about 0.3 e at most, in perchlorates, where our DFT code's match a calculation with all the electrons."}, "notes": ["Sites are numbered by element in the order of the structure's list, and are given only where an element's atoms differ by 0.05 e or more.", "A Bader charge is not an oxidation state: in a salt it's usually smaller, and in an alloy it also counts how the atoms share the space.", "Our own script averages the atoms' charges, and gives any maximum of the density on a bond between two like atoms of a non-metal or metalloid to those atoms.", "Electrons between the atoms, as in an electride, count as an atom's unless the density has a maximum there."], "structure": {"cell": {"a": 4.445, "b": 4.897, "c": 12.04}, "sites": [["Sr", "1a", 0, 0, 0], ["Sr", "1b", 0, 0.5, 0.2896], ["Sr", "1c", 0.5, 0, 0.5036], ["Sr", "1d", 0.5, 0.5, 0.7796], ["Ag", "1a", 0, 0, 0.707], ["Ag", "1b", 0, 0.5, 0.5759], ["Ag", "1c", 0.5, 0, 0.2102], ["In", "1d", 0.5, 0.5, 0.0744]], "relaxed_in": "r²SCAN", "starting_structure": "a calculated one from the Alexandria database"}, "values": {"mean_charges_e": {"Sr": 1.28, "Ag": -1.28, "In": -1.29}, "charges_of_unlike_sites_e": {"Ag1": -1.22, "Ag2": -1.27, "Ag3": -1.35}, "mean_basin_volumes_Å3": {"Sr": 23.8, "Ag": 40.6, "In": 45.3}}, "ground_state": {"method": "r²SCAN", "program": "our DFT code", "energy_above_hull_meV_per_atom": 27, "magnetic_order": "none"}, "run_times": {"this_property": ["Our DFT code, r²SCAN single point with Bader charges (8 atoms, 336 k-points): 43 s on 4 vCPUs (AMD EPYC)."]}}